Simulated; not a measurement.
{"formula": "KBaVS4", "space_group": "P2_1/m", "property": "band gap", "method": {"name": "HSE06, without phonons or spin–orbit coupling, but for the values that name the coupling", "program": "dft", "known_error": "We have no test on such crystals, and in our tests on other compounds of early transition metals HSE06 was usually wider than the measured gap, mostly an edge of absorption, by 0.4 to 1.0 eV."}, "notes": ["HSE06's band edges were sought on its k-mesh, at points where the ground state's bands lie at or near their edges, and where its own levels pointed to a narrower gap. So a place that symmetry doesn't fix is usually taken from those bands, and is only rough.", "Coordinates of k are in the reciprocal axes of the conventional cell."], "structure": {"cell": {"a": 6.746, "b": 6.68, "c": 8.927, "beta": 108.29}, "sites": [["K", "2e", 0.1874, 0.25, 0.4183], ["Ba", "2e", 0.2777, 0.25, 0.9626], ["V", "2e", 0.6862, 0.25, 0.7828], ["S", "2e", 0.8447, 0.25, 0.036], ["S", "2e", 0.9011, 0.25, 0.6508], ["S", "4f", 0.5147, 0.0037, 0.2723]], "relaxed_in": "r²SCAN+rVV10", "starting_structure": "a calculated one from the Alexandria database"}, "values": {"band_gap_eV": 2.48, "gap_type": "indirect", "valence_top_at": "near k = (0.37, 0, 0.2)", "conduction_bottom_at": "Γ", "least_direct_gap_eV": 2.53, "least_direct_gap_at": "near k = (0.22, 0, −0.04)", "band_gap_with_spin_orbit_eV": 2.48}, "ground_state": {"method": "r²SCAN+rVV10", "program": "dft", "energy_above_hull_meV_per_atom": 0, "band_gap_eV": 1.75, "magnetic_order": "none"}, "notes_on_the_results": {"notes": ["Spin–orbit coupling doesn't change the gap in r²SCAN on this structure, and so is taken not to change HSE06's."]}, "run_times": {"this_property": ["HSE06 single point with band energies (14 atoms, 24 k-points, bands at 7 k-points): 19 s on 16 vCPUs (AMD EPYC).", "r²SCAN single point, 2 runs (14 atoms): 12 s (24 k-points) and 22 s (96 k-points) on 4 vCPUs (AMD EPYC).", "r²SCAN single point with band energies (14 atoms, 24 k-points, bands at 85 k-points): 11 s on 16 vCPUs (AMD EPYC).", "r²SCAN single point with band energies, 2 runs (14 atoms, 24 k-points): 15 s (bands at 20 k-points) and 20 s (bands at 34 k-points) on 4 vCPUs (AMD EPYC).", "r²SCAN+SOC single point with band energies (14 atoms, 24 k-points, with a search for the band edges over many further k-points): 17 s on 16 vCPUs (AMD EPYC).", "Together these used 17 vCPU-minutes.", "Of these, the runs added for a study of the band edges with spin–orbit coupling (methods run: r²SCAN, r²SCAN+SOC) used 12 vCPU-minutes.", "A calculation may also rest on runs that weren't added for it."]}}